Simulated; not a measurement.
{"formula": "BaPd3Cu2", "space_group": "P6/mmm", "property": "surface energy and work function", "of": {"face": "(1 0 -1 1)", "termination": "half a plane of Pd, with Cu at 0.52 Å beneath it as cut"}, "method": {"name": "r²SCAN on a slab", "program": "dft", "known_error": "In our r²SCAN tests, work functions were 0.2 eV too low on average and up to 0.7 (37 faces of 16 crystals), and five elements' mean surface energies within 21% of measurement; compounds' are untested."}, "notes": ["The surface stress is rough: in our test on one face of a metal, it went from 0.8 to 1.9 N/m with the mesh and the thickness.", "The cut leaves half of one plane on each side, and a face that ends in a whole plane can have very different values.", "The cut breaks 17.1 Ba–Pd (3.44 Å), 17.1 Pd–Cu (2.59 Å), 5.7 Ba–Cu (3.22 Å), 5.7 Cu–Cu (3.22 Å), 5.7 Pd–Pd (2.79 Å) and 2.9 Ba–Ba (4.05 Å) bonds per nm², for the two new faces together.", "The slab is bare and stoichiometric. A learned potential (PET-OMat) chose its cut and starting positions, from which r²SCAN relaxed it. A reconstruction may have been missed, and no other thickness was tried."], "structure": {"cell": {"a": 5.571, "c": 4.048}, "sites": [["Ba", "1a", 0, 0, 0], ["Pd", "3g", 0.5, 0, 0.5], ["Cu", "2c", "1/3", "2/3", 0]], "relaxed_in": "r²SCAN", "starting_structure": "a calculated one from the Alexandria database", "slab": {"atoms": 60, "thickness_A": 15.5, "surface_cell": {"a": 6.89, "b": 10.46, "gamma": 76.9}}}, "values": {"surface_energy_J_per_m2": 1.35, "work_function_eV": 3.72, "tensile_surface_stress_averaged_over_directions_N_per_m": 0.7, "outer_atoms_move_out_from_slab_middle_A": {"Pd": -0.07}}, "ground_state": {"method": "r²SCAN", "program": "dft", "energy_above_hull_meV_per_atom": 0, "magnetic_order": "none"}, "notes_on_the_results": {"notes": ["Another cut of this face gives 1.34 J/m², as the mean of its two sides."]}, "run_times": {"this_property": ["The learned potential PET-OMat, first guess at the structure, which DFT may not use (6 atoms): 8 s on 4 vCPUs (AMD EPYC).", "The learned potential PET-OMat, screening and relaxations of candidate slabs, 3 runs (at most 112 atoms): from 35 s (1 face) to 2.8 min (12 faces) on 16 vCPUs (Intel Xeon), summing to 4.4 min.", "r²SCAN relaxation in a fixed cell, 7 runs (cell with vacuum): from 32 s (24 atoms, 49 k-points, 4 steps) to 10 min (60 atoms, 24 k-points, 5 steps) on 16 vCPUs (Intel Xeon), summing to 22 min.", "r²SCAN single point, 10 runs: from 38 s (12 atoms, 896 k-points) to 4.7 min (60 atoms, 48 k-points, cell with vacuum) on 16 vCPUs, summing to 18 min.", "r²SCAN single point, 3 runs (6 atoms): from 20 s (1,700 k-points) to 1.8 min (2,100 k-points) on 4 vCPUs (Intel Xeon), summing to 3.9 min.", "Together these used 12 vCPU-hours.", "These runs were for 7 cuts of its faces together."]}}